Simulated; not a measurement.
{"formula": "Na2BeTe2", "space_group": "Ibam", "property": "effective masses", "method": {"name": "r²SCAN+rVV10 without spin–orbit coupling or phonons, as the bare bands' conductivity masses, averaged over each edge's carriers at 300 K", "program": "The DFT code and BoltzTraP2 26.3.1", "known_error": "In our tests against HSE06 with spin–orbit coupling, r²SCAN's mean masses were 8% off for the electrons of 12 semiconductors and 13% off for the holes of nine, which were mostly too light."}, "notes": ["A carrier's mass is the harmonic mean over directions.", "The distance to the next band is the least at one k-point, among the states within 0.1 eV of the edge.", "Spin–orbit coupling on its heavy atoms can change the masses markedly.", "Coordinates of k are in the reciprocal axes of the conventional cell.", "The remaining notes are on the crystal's structure and ground state.", "The gap in r²SCAN+rVV10 is typically 20 to 30% too narrow, by our tests.", "With spin–orbit coupling a gap in r²SCAN+rVV10 is usually too narrow, so it needn't be nearer the real one than the gap without."], "values": {"electron_mass_mₑ": 0.68, "electron_masses_by_direction_mₑ": {"along a": 0.56, "along c": 0.7, "along b": 0.84}, "electron_density_of_states_mass_mₑ": 1.1, "effective_density_of_conduction_states_at_300_K_per_cm3": 2.9e+19, "conduction_bottom_at": "near k = (0, 1, 0.2)", "distance_to_the_next_conduction_band_eV": 0.73, "hole_mass_mₑ": 1.3, "hole_masses_by_direction_mₑ": {"along c": 1.1, "along b": 1.3, "along a": 1.6}, "hole_density_of_states_mass_mₑ": 2.9, "effective_density_of_valence_states_at_300_K_per_cm3": 1.2e+20, "valence_top_at": "Γ", "distance_to_the_next_valence_band_eV": 0.0}, "structure": {"cell": {"a": 6.564, "b": 12.555, "c": 6.313}, "sites": [["Na", "8j", 0.1814, 0.3617, 0], ["Be", "4a", 0, 0, 0.25], ["Te", "8j", 0.2014, 0.1118, 0]], "relaxed_in": "r²SCAN+rVV10", "starting_structure": "a calculated one, made by putting other elements into a structure from the Materials Project or the Crystallography Open Database and relaxing it with the learned potential PET-OMat"}, "ground_state": {"method": "r²SCAN+rVV10", "program": "dft", "energy_above_hull_meV_per_atom": 14, "magnetic_order": "none"}, "run_times": {"this_property": ["r²SCAN+rVV10 single point with band energies (10 atoms, 32 k-points, bands at 40 k-points): 9 s on 4 vCPUs (AMD EPYC).", "r²SCAN+rVV10 single point with band energies, 5 runs (10 atoms, 32 k-points): from 4 s (bands at 86 k-points) to 38 s (bands at 320 k-points) on 16 vCPUs, summing to 75 s.", "BoltzTraP2, band interpolation and Boltzmann transport (10 atoms, 5 bands, 598 irreducible k-points): 21 s on 4 vCPUs (AMD EPYC).", "Together these used 22 vCPU-minutes."]}}